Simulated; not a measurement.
{"formula": "Cu2HfGa", "space_group": "P6_3/mmc", "property": "electric field gradients and quadrupole couplings", "method": {"name": "r²SCAN", "program": "dft", "known_error": "In our tests on 74 crystals, 83 quadrupole couplings of various elements lay typically 10% from the measured ones, and within 25% four times in five, though small ones can be far off."}, "notes": ["The gradients are for atoms at rest. Vzz is the tensor's principal value of largest size. A coupling is the size of eQVzz/h, for the isotope's tabulated quadrupole moment Q (Stone, IAEA, INDC(NDS)-0833, 2021).", "Spin–orbit coupling is left out, which can move the gradients at and beside Hf. In our tests it moved some heavy elements' by next to nothing, and Bi's in Bi₂Se₃ by over half."], "caution": "Some of these results are doubtful; see the notes after them.", "values": {"sites": {"Cu": {"Vzz_1e21_V_per_m2": -0.64, "asymmetry": 0.0, "Vzz_axis": "along c (along its bonds to Cu and Hf)", "isotope": "63Cu", "quadrupole_coupling_size_MHz": 3.39, "highest_NQR_line_MHz": 1.69}, "Hf": {"Vzz_1e21_V_per_m2": -4.55, "asymmetry": 0.0, "isotope": "177Hf", "quadrupole_coupling_size_MHz": 371, "highest_NQR_line_MHz": 79.4}, "Ga": {"Vzz_1e21_V_per_m2": 6.63, "asymmetry": 0.0, "isotope": "69Ga", "quadrupole_coupling_size_MHz": 27.4, "highest_NQR_line_MHz": 13.7}}}, "structure": {"cell": {"a": 4.146, "c": 7.97}, "sites": [["Cu", "4f", "1/3", "2/3", 0.591], ["Hf", "2c", "1/3", "2/3", 0.25], ["Ga", "2a", 0, 0, 0]], "relaxed_in": "r²SCAN", "starting_structure": "a calculated one from the Alexandria database"}, "ground_state": {"method": "r²SCAN", "program": "dft", "energy_above_hull_meV_per_atom": 26, "magnetic_order": "none"}, "notes_on_the_results": {"notes": ["By Löwdin's projections, Cu's d orbitals hold 9.65 electrons, and dxy + dx²−y² − (dxz + dyz)/2 − dz² is +0.02, with z along the axis of Vzz. These counts move charge from anions to cations, so they compare only between sites with like neighbours, and to about 0.03 electron. A positive imbalance makes Vzz more positive, but uneven p orbitals, which aren't counted, often outweigh it.", "At Hf and Ga, a coarser mesh of k-points may change the gradient by up to a quarter, or by 0.04 × 10²¹ V/m² where it is small.", "The remaining notes are on the crystal's structure and ground state.", "Learned potentials relaxed some other structures of this formula and put them higher, and DFT didn't calculate them, so one may still be lower."]}, "run_times": {"this_property": ["r²SCAN single point with electric field gradients (8 atoms, 4,400 k-points): 19 s on 16 vCPUs (AMD EPYC).", "r²SCAN single point with electric field gradients (8 atoms, 1,800 k-points): 32 s on 4 vCPUs (AMD EPYC).", "r²SCAN single point (8 atoms, 1,008 k-points): 29 s on 4 vCPUs (AMD EPYC).", "Together these used 9.1 vCPU-minutes."]}}